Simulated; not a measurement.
{"formula": "LaMnO3", "space_group": "C2/c", "property": "electric field gradients and quadrupole couplings", "method": {"name": "r²SCAN+U (U = 1.7 eV on Mn)", "program": "dft", "known_error": "In our tests on 74 crystals, none a known magnet or with a U, 83 quadrupole couplings lay typically 10% from the measured ones, but small ones can be far off, and in four salts with nearly degenerate d orbitals Fe's Mössbauer splittings were mostly 1.6 to 3 times too large."}, "notes": ["The gradients are for atoms at rest. Vzz is the tensor's principal value of largest size. A coupling is the size of eQVzz/h, for the isotope's tabulated quadrupole moment Q (Stone, IAEA, INDC(NDS)-0833, 2021). A site's number counts its element's sites in the structure's order.", "The gradients are those of the magnetic state, whose order, uneven filling of the orbitals or slight distortion can give a site a gradient or an asymmetry that the structure's symmetry forbids. Where it makes a site's atoms differ, the largest is given. An NQR line leaves out the hyperfine field of that order, which would split it.", "The remaining notes are on the crystal's structure and ground state.", "r²SCAN+U can choose the wrong magnetic order, or give one to a crystal that really has none."], "caution": "Some of these results are doubtful; see the notes after them.", "values": {"sites": {"La": {"Vzz_1e21_V_per_m2": -10.4, "asymmetry": 0.69, "isotope": "139La", "quadrupole_coupling_size_MHz": 51.6, "highest_NQR_line_MHz": 10.5}, "Mn": {"Vzz_1e21_V_per_m2": 0.81, "asymmetry": 0.98, "isotope": "55Mn", "quadrupole_coupling_size_MHz": 6.44, "highest_NQR_line_MHz": 1.71}, "O1": {"Vzz_1e21_V_per_m2": 5.99, "asymmetry": 0.26, "isotope": "17O", "quadrupole_coupling_size_MHz": 3.71, "highest_NQR_line_MHz": 1.1}, "O2": {"Vzz_1e21_V_per_m2": 5.94, "asymmetry": 0.06, "isotope": "17O", "quadrupole_coupling_size_MHz": 3.68, "highest_NQR_line_MHz": 1.1}}}, "structure": {"cell": {"a": 9.54, "b": 5.587, "c": 5.522, "beta": 124.76}, "sites": [["La", "4e", 0, 0.2429, 0.25], ["Mn", "4c", 0.25, 0.25, 0], ["O", "4e", 0, 0.6721, 0.25], ["O", "8f", 0.2073, -0.0017, 0.1969]], "relaxed_in": "r²SCAN+U (U = 1.7 eV on Mn)", "starting_structure": "a calculated one from the Alexandria database"}, "ground_state": {"method": "r²SCAN+U", "program": "dft", "energy_above_hull_meV_per_atom": 0, "magnetic_order": "ferromagnetic", "kind_of_order_is_decided_in_this_method": false}, "notes_on_the_results": {"notes": ["By Löwdin's projections, Mn's d orbitals hold 5.07 electrons, and dxy + dx²−y² − (dxz + dyz)/2 − dz² is +0.09, with z along the axis of Vzz. These counts move charge from anions to cations, so they compare only between sites with like neighbours, and to about 0.03 electron. A positive imbalance makes Vzz more positive, but uneven p orbitals, which aren't counted, often outweigh it.", "At La, O1 and O2, a coarser mesh of k-points may change the gradient by up to a quarter, or by 0.04 × 10²¹ V/m² where it is small.", "Where the asymmetry is near 1, Vzz's sign and axis say little.", "The remaining notes are on the crystal's structure and ground state.", "The electrons with a U may settle in several states, and this is the lowest that a search found in this cell.", "The crystal comes out as a metal with its U, which suits insulators: a U favours moments, and an order of charges or orbitals that would open a gap can be missed."]}, "run_times": {"this_property": ["r²SCAN+U single point with electric field gradients, 2 runs (10 atoms, spin-polarised): 50 s (1,536 k-points) and 2.2 min (15×15×15 k-mesh) on 16 vCPUs.", "r²SCAN+U single point (10 atoms, 9×9×9 k-mesh, spin-polarised): 36 s on 16 vCPUs (AMD EPYC).", "Together these used 58 vCPU-minutes."]}}